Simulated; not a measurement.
{"formula": "VNi6Zn5", "space_group": "Cmmm", "property": "relaxed structure and formation energy", "method": {"name": "r²SCAN", "program": "dft", "known_error": "On alloys and other crystals with few anions or none in our tests, it missed measured formation enthalpies by 0.05 eV per atom and volumes by 1.5% on average. Its competing phases and elements may have used any of our builds. Put on one zero, their energies agreed within 0.13 meV per atom in nine of ten, but about one magnetic run in fifty ended in another state."}, "notes": ["A learned potential took the relaxation's first steps, and DFT finished it. No distortion of lower symmetry was looked for, except any that an order of spins or orbitals brings, so the crystal may be unstable against one.", "The hull is built from a list of measured and predicted phases of these elements, in the same method. Most of those were relaxed by a learned potential and then loosely by DFT, which in a few left the potential's cell as it was.", "In our tests the cohesive energies of 22 transition metals missed by 0.4 eV per atom on average, and a compound carries its elements' errors in proportion.", "The states at the Fermi level are averaged over about 0.1 eV.", "A label such as Ni1 counts that element's sites, in the structure's order.", "The formation energy is relative to bcc V, ferromagnetic fcc Ni and hcp Zn.", "Our list of phases has no other structure of this formula, so none was compared."], "structure": {"cell": {"a": 4.122, "b": 12.366, "c": 5.477}, "sites": [["V", "2a", 0, 0, 0], ["Ni", "4l", 0, 0.5, 0.2438], ["Ni", "8n", 0, 0.1628, 0.2497], ["Zn", "2d", 0, 0, 0.5], ["Zn", "4i", 0, 0.3319, 0], ["Zn", "4j", 0, 0.3332, 0.5]], "relaxed_in": "r²SCAN", "before_relaxation": {"source": "a calculated one from the Alexandria database", "space_group": "Cmmm", "cell": {"a": 4.164, "b": 12.5, "c": 5.594}, "sites": [["V", "2a", 0, 0, 0], ["Ni", "4l", 0, 0.5, 0.2439], ["Ni", "8n", 0, 0.1626, 0.2486], ["Zn", "2d", 0, 0, 0.5], ["Zn", "4i", 0, 0.3324, 0], ["Zn", "4j", 0, 0.333, 0.5]]}}, "values": {"formation_energy_eV_per_atom": -0.216, "energy_above_hull_meV_per_atom": 30, "cohesive_energy_eV_per_atom": 3.54, "band_gap_eV": 0.0, "states_at_fermi_level_per_eV_per_atom": 0.57, "unenhanced_sommerfeld_coefficient_mJ_per_K2_per_mol_of_atoms": 1.35, "density_g_per_cm3": 8.68, "volume_Å3_per_atom": 11.63, "magnetic_order": "none", "list_of_orders": [{"order": "no moments", "energy_meV_per_magnetic_atom": 0}, {"order": "spins opposed in none of the V–V pairs at 4.12 Å and all at 5.48 Å (0.3 μB on V)", "energy_meV_per_magnetic_atom": 0.1}], "dimensions_of_bonding": 3, "is_polar": false, "nearest_neighbours_Å": {"V–Ni": 2.43, "Ni–Zn": 2.44}, "neighbours": {"V": "8 Ni (4 at 2.43 and 4 at 2.46 Å) and 6 Zn (2 at 2.74 and 4 at 2.93 Å)", "Ni1": "2 V at 2.46 Å, 6 Zn (2 at 2.47 and 4 at 2.49 Å) and 6 Ni (1 at 2.67, 1 at 2.81 and 4 at 2.88 Å)", "Ni2": "1 V at 2.43 Å, 7 Zn at 2.44 to 2.51 Å and 4 Ni (2 at 2.74 and 2 at 2.88 Å)", "Zn1": "8 Ni (4 at 2.44 and 4 at 2.49 Å), 2 V at 2.74 Å and 4 Zn at 2.92 Å", "Zn2": "8 Ni (6 at 2.47 and 2 at 2.50 Å), 4 Zn (2 at 2.74 and 2 at 2.89 Å) and 2 V at 2.93 Å", "Zn3": "8 Ni (4 at 2.48, 2 at 2.49 and 2 at 2.51 Å) and 6 Zn (2 at 2.74, 2 at 2.91 and 2 at 2.92 Å)"}, "lowest_mixture_of_other_formulas": [{"formula": "NiZn", "space_group": "P4/mmm", "share_of_atoms": 0.833, "formation_energy_eV_per_atom": -0.254, "structure_is_from": "the Materials Project"}, {"formula": "V3Ni2", "space_group": "P2/m", "share_of_atoms": 0.104, "formation_energy_eV_per_atom": -0.192, "structure_is_from": "the Materials Project"}, {"formula": "VNi2", "space_group": "Immm", "share_of_atoms": 0.062, "formation_energy_eV_per_atom": -0.226, "structure_is_from": "the Materials Project"}], "energy_above_that_mixture_meV_per_atom": 30}, "notes_on_the_results": {"notes": ["This is the lowest state found from eight collinear starts. The list's distances and energies, per V, are from rougher runs with fewer k-points, on the structure relaxed from parallel spins."]}, "run_times": {"relaxation_and_ground_state": ["The learned potential PET-OMat, first guess at the structure, which DFT may not use (12 atoms): 12 s on 4 vCPUs (AMD EPYC).", "r²SCAN single point, 6 runs (12 atoms): from 12 s (420 k-points, light settings) to 37 s (648 k-points) on 4 vCPUs (AMD EPYC), summing to 2.3 min.", "r²SCAN single point, 9 runs (spin-polarised): from 9 s (12 atoms, 320 k-points, light settings) to 2.2 min (24 atoms, 320 k-points) on 16 vCPUs (AMD EPYC), summing to 5.6 min.", "r²SCAN relaxation (12 atoms, 270 k-points, 6 steps): 13 s on 16 vCPUs (AMD EPYC).", "r²SCAN single point with band energies (12 atoms, 320 k-points, bands at 256 k-points): 20 s on 16 vCPUs (AMD EPYC).", "Together these used 1.8 vCPU-hours."]}}